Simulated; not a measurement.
{"formula": "YZr3Ir2", "space_group": "Pmc2_1", "property": "surface energy and work function", "of": {"face": "(0 1 1)", "terminations": ["half a plane of YZrIr, with ZrIr at 1.79 Å beneath it as cut", "half a plane of YZrIr, with Zr at 0.47 Å beneath it as cut"]}, "method": {"name": "r²SCAN on a slab", "program": "dft", "known_error": "In our r²SCAN tests, work functions were 0.2 eV too low on average and up to 0.7 (37 faces of 16 crystals), and five elements' mean surface energies within 21% of measurement; compounds' are untested."}, "notes": ["The surface stress is rough: in our test on one face of a metal, it went from 0.8 to 1.9 N/m with the mesh and the thickness.", "The cut leaves half of one plane on each side, and a face that ends in a whole plane can have very different values.", "The slab's two sides differ, so its energy and stress are their means, and any pair of numbers is in the order of the terminations.", "The slab is bare and stoichiometric. A learned potential (PET-OMat) chose its cut and starting positions, from which r²SCAN relaxed it, with its middle held. A reconstruction may have been missed, and no other thickness was tried.", "The values leave out spin–orbit coupling."], "structure": {"cell": {"a": 4.561, "b": 8.225, "c": 6.841}, "sites": [["Y", "2a", 0, 0.0722, 0], ["Zr", "2a", 0, 0.3373, 0.363], ["Zr", "2b", 0.5, 0.1741, 0.6559], ["Zr", "2b", 0.5, 0.4238, 0.019], ["Ir", "2a", 0, 0.3421, 0.753], ["Ir", "2b", 0.5, 0.172, 0.2661]], "relaxed_in": "r²SCAN", "starting_structure": "a calculated one from the Alexandria database", "slab": {"atoms": 48, "thickness_A": 10.5, "surface_cell": {"a": 4.56, "b": 21.4, "gamma": 90.0}}}, "values": {"mean_surface_energy_J_per_m2": 1.81, "work_function_eV": [3.19, 3.24], "mean_tensile_surface_stress_averaged_over_directions_N_per_m": 2.0, "outer_atoms_move_out_from_slab_middle_A": [{"Zr": -0.33, "Ir": -0.33, "Y": 0.13}, {"Zr": -0.44, "Ir": -0.2, "Y": 0.09}]}, "ground_state": {"method": "r²SCAN", "program": "dft", "energy_above_hull_meV_per_atom": 19, "magnetic_order": "none"}, "notes_on_the_results": {"notes": ["The cut breaks 12.3 Y–Zr (3.23 to 3.68 Å), 12.3 Zr–Ir (2.67 to 3.39 Å), 12.3 Zr–Zr (3.19 to 3.64 Å), 5.1 Y–Ir (2.79 to 3.03 Å) and 2.0 Y–Y (3.62 Å) bonds per nm², for the two new faces together.", "Another cut of this face gives 1.73 J/m², as the mean of its two sides."]}, "run_times": {"this_property": ["The learned potential PET-OMat, first guess at the structure, which DFT may not use (12 atoms): 8 s on 4 vCPUs (Intel Xeon).", "The learned potential PET-OMat, screening and relaxations of candidate slabs, 3 runs (at most 112 atoms): from 86 s (1 face) to 3.4 min (13 faces) on 16 vCPUs, summing to 6.4 min.", "r²SCAN relaxation in a fixed cell (24 atoms, 48 k-points, cell with vacuum, 6 steps): 1.7 min on 16 vCPUs (Intel Xeon).", "r²SCAN single point, 2 runs: 2.2 min (12 atoms, 768 k-points) and 2.5 min (24 atoms, 96 k-points, cell with vacuum) on 4 vCPUs.", "r²SCAN relaxation in a fixed cell, 4 runs (cell with vacuum): from 1.9 min (48 atoms, 20 k-points, 7 steps) to 5.8 min (48 atoms, 16 k-points, 6 steps) on 16 vCPUs, summing to 12 min.", "r²SCAN single point, 8 runs: from 24 s (12 atoms, 840 k-points) to 1.7 min (48 atoms, 36 k-points, cell with vacuum) on 16 vCPUs, summing to 8.5 min.", "Together these used 8.0 vCPU-hours.", "These runs were for 5 cuts of its faces together."]}}